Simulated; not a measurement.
{"formula": "Cu2CdGeS4", "space_group": "I-42m", "property": "Pockels effect", "method": {"name": "r²SCAN perturbation theory for χ⁽²⁾, the Raman tensors, the Born charges and the vibrations at Γ, in a clamped cell at 0 K and at low optical frequency", "program": "The DFT code, with our own scripts for combining those by Veithen, Gonze and Ghosez's formula", "known_error": "In our tests on three crystals whose gaps in r²SCAN are under 1.5 eV, CdSe's r was 0.9 times the measured one, GaAs's 1.4 times, and CuCl's had the wrong sign."}, "notes": ["r is in Voigt's notation, with x, y and z along a, b and c. Symmetry gives the entries that aren't listed, and all change sign in the inverted crystal.", "Each largest value is over all polarisations of the light and directions of the field. The field's sense, which isn't given, is the one that makes r positive, and its parts' signs follow that.", "A field E changes the refractive index n by −n³rE/2.", "Copper's filled 3d levels lie too high in r²SCAN, which often makes the gap far too narrow, so the electrons' response may be several times too large.", "The remaining notes are on the crystal's structure and ground state.", "r²SCAN puts Cu's and Ag's filled d levels too high, so such a compound's gap is typically 0.6 to 1.1 eV too narrow, and can close."], "values": {"largest_r_pm_per_V": 4.4, "largest_n3r_pm_per_V": 103, "largest_n3r_over_the_permittivity_along_the_field_pm_per_V": 9.45, "of_the_largest_r": {"light_polarised": "at θ = 51° from z and φ = 45° from x", "field": "at θ = 64° from z and φ = 45° from x", "electrons_part_pm_per_V": 3.35, "ions_part_pm_per_V": 1.05, "clamped_permittivity_along_the_field": 10.9, "vibrations_that_give_most": [{"frequency_cm-1": 247, "part_pm_per_V": 2.23, "kinetic_energy": "73% on S and 17% on Cu"}, {"frequency_cm-1": 359, "part_pm_per_V": -0.75, "kinetic_energy": "74% on S and 26% on Ge"}]}, "r_pm_per_V": {"r41": 4.02, "r63": 3.27}, "electrons_parts_pm_per_V": {"r41": 2.87, "r63": 3.1}, "ions_parts_pm_per_V": {"r41": 1.15, "r63": 0.17}, "refractive_indices_for_light_polarised": {"across c": 2.817, "along c": 2.926}}, "structure": {"cell": {"a": 5.495, "c": 10.474}, "sites": [["Cu", "4d", 0, 0.5, 0.25], ["Cd", "2a", 0, 0, 0], ["Ge", "2b", 0, 0, 0.5], ["S", "8i", 0.2267, 0.2267, 0.3663]], "relaxed_in": "r²SCAN", "starting_structure": "a calculated one from the Alexandria database"}, "ground_state": {"method": "r²SCAN", "program": "dft", "energy_above_hull_meV_per_atom": 0, "magnetic_order": "none"}, "notes_on_the_results": {"notes": ["The electrons' response keeps r²SCAN's own gap, which is about 0.8 eV on its k-mesh, though a mesh can miss the band edges. The cell is clamped, as above its acoustic resonances, so the part that a piezoelectric strain adds is left out.", "The product n³r is largest for about the same light and field as r.", "The ratio of n³r to the clamped permittivity along the field is largest for about the same light and field as r."]}, "run_times": {"this_property": ["r²SCAN DFPT Raman tensors and χ⁽²⁾ with their ground state (8 atoms, 5×5×5 k-mesh, 10×10×10 k-mesh for the density and further k-points of its own for the field's response): 5.5 min on 16 vCPUs (AMD EPYC).", "r²SCAN DFPT Γ-point phonons, permittivity and Born charges with their ground state (8 atoms, 245 k-points, further k-points of its own for the field's response): 57 s on 16 vCPUs (AMD EPYC).", "Together these used 1.7 vCPU-hours."]}}